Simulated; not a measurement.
{"formula": "Ca2Pd2Ga", "space_group": "Immm", "property": "optical response and colour of a metal", "method": {"name": "r²SCAN", "program": "dft", "known_error": "In our tests on 21 metals, its reflectance near 633 nm missed the measured one by 4 percentage points in the median, but by 19 to 28 in copper, TiN and AuAl₂, and in an earlier test by 38 in VN."}, "notes": ["The spectrum is that of independent particles, without local fields or spin–orbit coupling. The free electrons' damping isn't calculated, but taken as 0.1 eV. The transitions between bands are smeared by 0.1 eV, and their lifetimes, which would smooth peaks and dips, are left out.", "A reflectance is a flat surface's at normal incidence, and the colour is that of its mirror reflection in daylight. They and ε are means over polarisations. The film is free-standing and has that mean ε, and the sunlight is AM1.5G. The sphere is far smaller than the wavelength, and a value for a range is a mean over photon energy.", "The lowest plasmon is taken as the first energy at which ε₁ rises through zero with an ε₂ under 2, or under 5 if that zero is sharp. The strongest peak of energy loss can lie far higher."], "structure": {"cell": {"a": 4.193, "b": 5.706, "c": 8.988}, "sites": [["Ca", "4i", 0, 0, 0.3038], ["Pd", "4g", 0, 0.2508, 0], ["Ga", "2b", 0, 0.5, 0.5]], "relaxed_in": "r²SCAN", "starting_structure": "a calculated one from the Alexandria database"}, "values": {"unscreened_plasma_energy_of_free_electrons_eV": 4.49, "least_unscreened_plasma_energy_over_polarisations_eV": 2.64, "polarisation_of_plasmon_and_onset": "along a", "lowest_plasmon_eV": 7.38, "interband_onset_eV": null, "reflectance_percent": {"450 nm": 46, "550 nm": 57, "633 nm": 58, "650 nm": 59}, "permittivity_at_633_nm": {"ε1": -5.6, "ε2": 8.5}, "interband_ε2": {"0.5 eV": 92, "0.75 eV": 44, "1 eV": 24, "1.25 eV": 19, "1.5 eV": 11, "2 eV": 8.3, "3 eV": 5.8, "5 eV": 4.8}, "plasmonic_quality_−ε1/ε2_at_633_nm": 0.65, "colour_CIELAB": {"L*": 80, "a*": -4, "b*": 10, "C*": 10}, "sunlight_absorbed_by_an_opaque_piece_percent": 36, "daylight_through_a_10_nm_film_percent": 44, "width_of_hyperbolic_range_eV": 0.0, "absorption_of_a_small_sphere_in_water_um2_per_um3": {"400 to 700 nm": 31, "700 to 1350 nm": 6.6}, "mean_interband_ε2_from_800_to_2500_nm": 33}, "ground_state": {"method": "r²SCAN", "program": "dft", "energy_above_hull_meV_per_atom": 18, "magnetic_order": "none"}, "notes_on_the_results": {"notes": ["The free electrons' plasma energy is 4.49 eV (6.5 along a, 3.3 along b and 2.6 along c). The plasmon is given for light polarised along a, where the crystal conducts best. That polarisation's ε₁ first rises through zero at 4.20 eV, but with an ε₂ of 4.9 that is too damped to count as a plasmon. With such a loss a zero counts only if its width is under a fifth of its energy, and this one's width is 4.14 eV. The lowest zero that is sharp, or has little loss, is the plasmon at 7.38 eV. By axis, the lowest plasmons are: 7.38 eV (a zero at 4.20 eV is too damped) along a, none under 8 eV (a zero at 4.95 eV is too damped) along b and 6.76 eV (a zero at 0.30 eV is too damped) along c.", "Up to 8 eV, the mean ε₂ of the transitions between bands has a local peak of 6.5 at 4.4 eV. For light polarised along a, the ε₂ of the transitions between bands is already over 1 at 0.3 eV, the lowest energy that is looked at, so no onset is given. A clear window, in which it stays under 1 just above the plasmon, is looked for only where the plasmon lies under 5 eV.", "At 633 nm, by axis, ε is −13 + 5.0i along a, −3.9 + 13i along b and 0.62 + 7.4i along c. Depending on the polarisation, it reflects 84% along a, 54% along b and 36% along c, a contrast of 48 points.", "The absorption of a small sphere of it in water has no strong, clear peak between 0.5 and 5 eV, but rises to 80 μm² per μm³ by 5 eV. The sphere's plasmon needs ε₁ near −3.5 and a small ε₂.", "From 2.63 eV to 4.44 eV, ε₁ is negative for one polarisation and positive for another, and that is the widest of several such stretches. But to count as hyperbolic it has to be larger in size than ε₂ in both, and no such range is 0.05 eV wide. Within that stretch it comes nearest at 3.51 eV, where ε is −1.2 + 4.5i along a, −5.1 + 7.0i along b and 4.1 + 5.7i along c.", "The remaining notes are on the crystal's structure and ground state.", "The crystal lies 18 meV per atom above another structure of this formula, one from the Materials Project in space group C2/c."]}, "run_times": {"this_property": ["r²SCAN single point with independent-particle optics (5 atoms, 576 k-points, 288-point k-mesh for the optics, 88 bands, k·p interpolation between the k-points): 55 s on 4 vCPUs (AMD EPYC)."]}}